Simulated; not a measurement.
{"formula": "Mn2Mo3O8", "space_group": "P6_3mc", "property": "relaxed structure and ground state", "method": {"name": "LAK", "program": "VASP 6.6.1", "in_general": "The crystal is relaxed with density functional theory in VASP, a plane-wave PAW code, using LAK, a meta-GGA functional, with spin. DFT starts from a learned potential's guess (PET-MAD or PET-OMat) where that lies near the starting structure, and from the starting structure too where the guess goes far. A few collinear magnetic orders are tried wherever a moment survives, and the relaxation keeps the starting symmetry unless such an order lowers it. All this is at 0 K, for perfectly ordered crystals, without zero-point energy, spin–orbit coupling, a Hubbard U or long-range dispersion forces. VASP gives the energies, forces and stresses, and our own optimiser moves the atoms and the cell, with the stress corrected for the finite cutoff."}, "structure": {"cell": {"a": 5.845, "c": 10.301}, "sites": [["Mn", "2b", "1/3", "2/3", 0], ["Mn", "2b", "1/3", "2/3", 0.4361], ["Mo", "6c", 0.1446, 0.8554, 0.7007], ["O", "2a", 0, 0, 0.0618], ["O", "2b", "1/3", "2/3", 0.8029], ["O", "6c", 0.1644, 0.8356, 0.3151], ["O", "6c", 0.4876, 0.5124, 0.5896]], "relaxed_in": "LAK", "starting_structure": "a measured one from the Crystallography Open Database", "before_relaxation": {"space_group": "P6_3mc", "cell": {"a": 5.8, "c": 10.242}, "sites": [["Mn", "2b", "1/3", "2/3", 0], ["Mn", "2b", "1/3", "2/3", 0.4382], ["Mo", "6c", 0.1459, 0.8541, 0.702], ["O", "2a", 0, 0, 0.0642], ["O", "2b", "1/3", "2/3", 0.8036], ["O", "6c", 0.1646, 0.8354, 0.3166], ["O", "6c", 0.4874, 0.5126, 0.5918]]}}, "values": {"volume_Å3_per_atom": 11.72, "density_g_per_cm3": 5.73, "formation_energy_eV_per_atom": -2.179, "band_gap_eV": 1.28, "least_direct_gap_eV": 1.33, "magnetic_order": "ferrimagnetic", "net_spin_moment_μB_per_formula_unit": 0.0, "largest_atomic_spin_moment_μB": 4.14}, "measured": ["Measured at an unlisted temperature: a = 5.800 Å and c = 10.242 Å (Abe et al., Journal of Solid State Chemistry, 2009; COD 1563739). The relaxed volume is 2.1% larger. In the measured cell, the relaxed fractional coordinates put every atom within 0.02 Å of its measured place."], "notes_on_the_results": {"notes": ["Relaxed Mn₂Mo₃O₈: space group P6_3mc, 26 atoms in the primitive cell, 11.72 Å³ per atom, 5.73 g/cm³", "Neighbours: Mn1 has 4 O at 2.03 Å [MnO₄ tetrahedron, angles 101 to 117°]. Mn2 has 6 O (3 at 2.12 and 3 at 2.22 Å) [MnO₆ octahedron, angles 75 to 98°]. Mo has 6 O at 1.97 to 2.18 Å and 2 Mo at 2.53 Å [MoO₆ octahedron, uneven bonds, angles 78 to 101°]. O1 has 3 Mo at 2.05 Å. O2 has 1 Mn at 2.03 Å and 3 Mo at 2.18 Å. O3 has 2 Mo at 1.97 Å and 1 Mn at 2.12 Å. O4 has 2 Mn at 2.03 and 2.22 Å and 2 Mo at 2.10 Å. The shortest Mn–Mo distance is 3.33 Å and Mn–Mn 3.44 Å.", "DFT ends in this structure from the starting structure. From a learned potential's guess it ends with 20 of the 26 atoms over 0.15 Å from their places here, by up to 0.52 Å for O, in a cell that is strained by up to 5%. That is 1582 meV higher for all 26 atoms together, though on another k-mesh.", "Formation energy: −2.179 eV per atom, from antiferromagnetic δ-Mn (space group Im-3m, not its usual form), bcc Mo (space group Im-3m) and O₂ molecules.", "Magnetism: ferrimagnetic, with no net moment. Spins are opposed in all of the Mn1–Mn2 pairs at 3.44 Å and in all at 4.49 Å. The moments within atomic spheres, whose radii are about 0.4 of each atom's shortest bond and so grow with it, are Mn1 3.99, Mn2 −4.14, O2 0.04 μB.", "This is the lowest state found from 11 collinear starts. On the structure relaxed from parallel spins, rougher runs with fewer k-points give the states these energies in meV per Mn, by the share of pairs that are opposed: this order (all of Mn1–Mn2 at 3.44 Å, all at 4.48 Å and none of Mn1–Mn1 at 6.16 Å), −10.8; all of Mn1–Mn2 at 3.44 Å, none at 4.48 Å and all of Mn1–Mn1 at 6.16 Å, −9.9; 2/3 of Mn1–Mn2 at 3.44 Å, all at 4.48 Å and 1/3 of Mn1–Mn1 at 6.16 Å, −8.0; parallel, 0. With each relaxed and with the full k-points, this state lies 11.2 meV per Mn below parallel spins. The list leaves out further states, from −7.7 up.", "Band gap (LAK): 1.28 eV, from the top of the valence bands at M in the spin of the negative moments to the bottom of the conduction bands at a point near k = (0.43, 0, 0) in the other. At their nearest, the two edges' k-points lie 0.09 Å⁻¹ apart. The least direct gap within one spin is 1.33 eV, at M. Here k is in the reciprocal axes of the conventional cell."]}, "run_times": {"this_calculation": ["VASP, LAK single point, 25 runs (26 atoms, spin-polarised, light settings): from 11 min (18 k-points) to 27 min (108 k-points) on 4 vCPUs (AMD EPYC), summing to 7.7 h.", "VASP, LAK single point, 27 runs (spin-polarised): from 7.1 min (26 atoms, 75 k-points, light settings) to 80 min (52 atoms, 54 k-points, light settings) on 16 vCPUs, summing to 12 h.", "The learned potential PET-OMat, finite-difference Hessian to precondition DFT's relaxation, 13 runs: from 11 s (26 atoms) to 21 s (52 atoms) on 4 vCPUs, summing to 2.9 min.", "VASP, LAK relaxation, 10 runs (26 atoms, spin-polarised): from 16 min (32 k-points, 3 steps) to 75 min (32 k-points, 11 steps) on 16 vCPUs, summing to 4.8 h.", "VASP, LAK relaxation, 2 runs (spin-polarised): 19 min (26 atoms, 60 k-points, 3 steps) and 2.3 h (52 atoms, 16 k-points, 7 steps) on 32 vCPUs (AMD EPYC).", "VASP, LAK relaxation, unconverged (26 atoms, 48 k-points, spin-polarised, 26 steps): 2.4 h on 32 vCPUs (AMD EPYC).", "VASP, LAK single point with band energies (26 atoms, 75 k-points, bands at 57 k-points, spin-polarised): 30 min on 16 vCPUs (Intel Xeon).", "Together these used 466 vCPU-hours."]}}